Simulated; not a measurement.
{"material": "amorphous SiO₂/largely crystalline HfO₂ with an oxide layer of 75% Al and 25% Ge", "family": "dipole layers between amorphous silica and largely crystalline hafnia", "design": {"dopant": "Ge", "codopant": "Al", "share": 75}, "added_cations_1e14_per_cm2": {"Al": 5.44, "Ge": 1.81}, "method": "Learned potentials made this structure. NEP89 quenched the two films, and PET-MAD relaxed them, and then, with every mass set to 25 u, melted the middle of the stack at 5000 K, held it at 3200 K for 4.5 ps, cooled it to 1400 K in 9 ps and then to 100 K, and relaxed it. r²SCAN at 500 eV (PAW, Γ point, dipole correction) then relaxed it for up to 12 steps, towards 0.12 eV/Å. Atoms tagged 0 stayed where the potentials put them, and those tagged 2 moved as one body. The undoped stacks' and crystalline oxides' values were calculated beforehand in the DFT code, with the same PAW files. A threshold shift is the vacuum step of a blank, which is the same stack with a layer of HfO₂, less this stack's.", "check_against_measurements": "This method missed its check: for six elements, differences between mean shifts were 0.32 V off, where 0.25 was allowed and predicting no change gives 0.44. That supports a large change's direction, and not its size. The other quantities are unchecked. Measured with Al alone, in other stacks: +40 mV for each 10¹⁴/cm² (Suarez-Segovia et al., IEEE Electron Device Letters), and +0.12 V for 0.56 nm of its oxide (Zheng et al., IEEE Transactions on Electron Devices, 2022). No measured shift was compared for Ge.", "limits": "There is no silicon channel, gate metal or fixed charge, and the layer was put at the interface by hand. The potentials have no explicit long-range electrostatics. PET-MAD's energies favour large dipoles more than r²SCAN's do, so it probably exaggerates differences between layers. The slab's free faces can set its gap. The melt's height is fixed by an assumed volume for each oxide, which the added thickness mostly repeats.", "note": "This is one small glass. Its step scatters from glass to glass by 0.6 to 1.2 V, depending on the layer, so only the mean of many is a prediction. A state's shares are as the DFT code divides it among the atoms, and another division would give other shares.", "zero_of_the_shifts": "The blank only adds HfO₂ to HfO₂, which should shift nothing, yet its vacuum step lies 0.26 ± 0.05 V from that of the stack with no layer, for an unknown cause. So the zero of these shifts is unsure by about that much, and those from the blank were mostly more negative than the measured ones.", "threshold_shift_of_all_cells_V": {"mean": 0.224, "standard_error": 0.083, "cells": 125, "mean_from_the_stack_with_no_layer": 0.476}, "r2SCAN": {"vacuum_step_hafnia_less_silica_eV": -1.878, "slab_gap_eV": 4.086, "highest_filled_state_shares": {"Si": 0.03, "O": 0.96, "Hf": 0.0, "Al": 0.01, "Ge": 0.0}, "lowest_empty_state_shares": {"Si": 0.0, "O": 0.44, "Hf": 0.51, "Al": 0.01, "Ge": 0.04}, "threshold_shift_V": -0.034, "largest_force_left_eV_per_angstrom": 0.119, "dopants": {"Al": {"effective_coordination_number": 4.0, "oxygen_bond_angstrom": 1.763, "share_of_its_oxygens_on_Si": 0.11, "share_of_its_oxygens_on_Hf": 0.84}, "Ge": {"effective_coordination_number": 3.95, "oxygen_bond_angstrom": 1.748, "share_of_its_oxygens_on_Si": 0.12, "share_of_its_oxygens_on_Hf": 0.75}}, "Si_O_Si_bridges": 44, "oxygens_on_one_Si": 8, "O_O_bonds": 0}, "structure_from_the_learned_potentials": {"cell_angstrom": [10.5, 10.5, 29.0], "elements": "Si Si O O O O Si Si O Si Si Si O O Si O O O O O Si Si Si O Si Si O O Si Si O Si O O O O O Si Si O O O O O O O O O O O Si O Si O O O Si O O O Si O O O O O O O O Si Si O O O O O O O O Hf Hf O Hf Hf O O Hf O O Hf Hf O O O Hf O O O O O O O Hf O O Hf Hf Hf Hf O O Hf Hf O O O Hf Hf O O O O O O Hf O O Hf Hf O O O O Hf O O Hf O O O Hf O Hf O O O O O O Al Al O Ge O Al O O Al O Al O O Ge Al O", "tags": "010100010111011111010101011000001110111100011011101101011010000110011010122222112222222112211212121211111112222112212221112122121212211111221111111111111111111111111", "positions_angstrom": [[0.085, 1.847, 6.468], [1.209, 8.337, 9.573], [5.733, 1.923, 9.131], [1.163, 3.003, 11.593], [9.48, 2.924, 5.837], [9.494, 8.159, 6.408], [8.336, 3.964, 6.464], [0.322, 8.88, 13.829], [6.788, 7.422, 6.178], [2.745, 2.673, 11.409], [6.855, 2.147, 10.338], [2.223, 10.202, 11.983], [6.843, 3.628, 5.889], [2.33, 6.742, 12.014], [3.855, 6.535, 12.638], [3.562, 6.317, 14.232], [7.139, 9.142, 15.881], [9.553, 9.297, 14.791], [8.656, 5.58, 6.359], [6.538, 3.47, 13.51], [0.212, 9.227, 6.759], [10.245, 3.754, 11.575], [4.4, 2.756, 8.736], [9.066, 3.072, 12.46], [8.275, 7.118, 6.84], [6.741, 7.41, 9.495], [1.906, 9.273, 10.696], [4.267, 8.167, 5.397], [3.259, 9.254, 6.147], [3.869, 7.798, 8.515], [1.657, 8.867, 6.036], [5.261, 3.991, 6.15], [8.589, 7.015, 15.138], [6.341, 5.879, 9.794], [10.418, 7.658, 12.88], [4.216, 2.88, 5.525], [4.988, 7.724, 12.446], [8.088, 8.504, 14.777], [6.112, 5.148, 11.231], [3.526, 3.187, 10.051], [1.594, 2.156, 5.919], [10.28, 0.24, 6.272], [2.362, 7.375, 8.943], [5.234, 8.119, 9.379], [0.853, 10.15, 12.958], [8.092, 7.309, 8.46], [8.292, 1.724, 9.675], [3.44, 3.199, 12.741], [6.614, 3.685, 10.817], [3.715, 9.208, 7.717], [7.65, 2.395, 13.034], [7.234, 8.171, 10.843], [5.203, 6.975, 6.076], [6.151, 5.587, 15.523], [8.313, 3.641, 8.044], [4.575, 5.333, 11.775], [6.621, 7.643, 12.26], [0.012, 2.103, 8.07], [0.277, 7.273, 10.362], [4.516, 6.73, 7.516], [3.172, 1.799, 6.196], [5.078, 5.465, 5.45], [3.427, 1.845, 7.807], [0.034, 5.258, 12.1], [9.866, 3.8, 10.016], [3.462, 0.288, 5.64], [4.916, 3.97, 7.762], [2.7, 1.061, 11.299], [6.979, 1.461, 11.831], [9.313, 2.744, 8.938], [0.695, 6.693, 11.824], [0.502, 9.185, 8.378], [0.538, 2.703, 19.35], [4.348, 4.233, 21.79], [1.871, 2.477, 23.548], [4.68, 5.982, 23.602], [9.93, 2.475, 23.603], [1.871, 5.98, 23.549], [4.599, 0.598, 18.681], [8.244, 2.155, 16.244], [3.237, 9.479, 22.075], [7.12, 9.481, 23.547], [5.825, 7.728, 23.177], [0.573, 4.225, 23.178], [4.347, 0.73, 21.791], [1.82, 7.73, 21.59], [0.572, 7.726, 23.177], [0.899, 9.955, 19.08], [1.199, 10.386, 16.182], [0.576, 0.726, 23.178], [8.488, 9.478, 22.075], [8.742, 4.264, 15.296], [9.452, 0.9, 17.62], [9.6, 0.727, 21.79], [4.624, 2.365, 17.288], [7.07, 7.726, 21.59], [1.071, 7.886, 17.483], [1.871, 9.478, 23.548], [8.286, 5.957, 20.029], [7.122, 5.981, 23.55], [6.404, 3.01, 16.325], [5.867, 8.489, 18.442], [7.351, 4.292, 19.25], [3.07, 2.529, 20.062], [5.863, 2.849, 19.008], [2.001, 7.731, 19.274], [1.822, 4.13, 19.521], [3.236, 5.982, 22.075], [5.822, 0.728, 23.178], [4.679, 9.479, 23.602], [7.118, 2.478, 23.547], [2.244, 6.652, 15.708], [5.528, 9.666, 16.88], [9.93, 5.976, 23.6], [1.82, 4.229, 21.592], [3.958, 8.764, 15.992], [8.487, 2.476, 22.076], [8.487, 5.977, 22.075], [4.677, 2.482, 23.603], [7.862, 9.657, 19.933], [8.084, 1.554, 14.37], [0.357, 5.78, 16.448], [9.598, 4.224, 21.791], [8.2, 2.283, 19.996], [3.237, 2.481, 22.075], [7.07, 0.728, 21.591], [0.687, 5.904, 19.167], [5.822, 4.23, 23.179], [10.35, 9.585, 17.49], [7.067, 4.23, 21.592], [5.886, 5.745, 18.931], [1.82, 0.731, 21.59], [9.598, 7.728, 21.788], [2.987, 10.178, 14.998], [8.616, 3.414, 17.915], [2.491, 1.762, 17.593], [6.542, 0.884, 19.481], [9.171, 8.068, 18.226], [4.348, 7.731, 21.788], [9.93, 9.476, 23.602], [2.551, 0.702, 19.377], [3.172, 6.032, 19.943], [7.436, 7.786, 19.359], [6.91, 0.792, 17.524], [10.465, 2.685, 16.098], [7.365, 8.543, 13.356], [4.519, 0.757, 15.966], [8.231, 5.858, 17.604], [2.254, 1.725, 14.785], [10.028, 6.487, 17.872], [1.327, 1.644, 16.26], [3.276, 6.814, 17.577], [4.238, 5.683, 18.504], [1.624, 4.593, 14.765], [2.828, 3.334, 14.337], [4.13, 3.557, 15.502], [3.472, 4.157, 18.095], [5.752, 3.968, 14.957], [6.993, 6.038, 12.307], [0.028, 4.333, 15.497], [1.561, 8.295, 14.743], [3.153, 9.287, 19.926], [7.822, 5.658, 15.894], [9.512, 2.192, 18.815], [3.334, 9.824, 13.094]]}, "structure_after_r2SCAN": {"cell_angstrom": [10.5, 10.5, 29.0], "elements": "Si Si O O O O Si Si O Si Si Si O O Si O O O O O Si Si Si O Si Si O O Si Si O Si O O O O O Si Si O O O O O O O O O O O Si O Si O O O Si O O O Si O O O O O O O O Si Si O O O O O O O O Hf Hf O Hf Hf O O Hf O O Hf Hf O O O Hf O O O O O O O Hf O O Hf Hf Hf Hf O O Hf Hf O O O Hf Hf O O O O O O Hf O O Hf Hf O O O O Hf O O Hf O O O Hf O Hf O O O O O O Al Al O Ge O Al O O Al O Al O O Ge Al O", "tags": "010100010111011111010101011000001110111100011011101101011010000110011010122222112222222112211212121211111112222112212221112122121212211111221111111111111111111111111", "positions_angstrom": [[0.085, 1.847, 6.468], [1.203, 8.319, 9.566], [5.733, 1.923, 9.131], [1.28, 2.961, 11.618], [9.48, 2.924, 5.837], [9.494, 8.159, 6.408], [8.336, 3.964, 6.464], [0.596, 8.739, 13.853], [6.788, 7.422, 6.178], [2.844, 2.605, 11.395], [6.887, 2.085, 10.31], [2.374, 10.13, 11.959], [6.843, 3.628, 5.889], [2.465, 6.638, 11.985], [4.0, 6.411, 12.598], [3.777, 6.113, 14.181], [7.429, 8.809, 15.891], [9.834, 9.106, 14.861], [8.656, 5.58, 6.359], [6.754, 3.324, 13.504], [0.212, 9.227, 6.759], [10.351, 3.683, 11.566], [4.4, 2.756, 8.736], [9.211, 2.92, 12.422], [8.275, 7.118, 6.84], [6.754, 7.396, 9.488], [1.9, 9.232, 10.704], [4.267, 8.167, 5.397], [3.259, 9.254, 6.147], [3.869, 7.798, 8.515], [1.657, 8.867, 6.036], [5.261, 3.991, 6.15], [8.937, 6.777, 15.035], [6.395, 5.848, 9.753], [10.6, 7.608, 12.849], [4.216, 2.88, 5.525], [5.148, 7.599, 12.482], [8.386, 8.267, 14.751], [6.234, 5.085, 11.169], [3.536, 3.193, 10.036], [1.594, 2.156, 5.919], [10.28, 0.24, 6.272], [2.362, 7.375, 8.943], [5.239, 8.092, 9.394], [1.11, 10.064, 13.066], [8.092, 7.309, 8.46], [8.313, 1.679, 9.625], [3.642, 3.063, 12.688], [6.744, 3.626, 10.789], [3.715, 9.208, 7.717], [7.812, 2.229, 12.982], [7.285, 8.123, 10.84], [5.203, 6.975, 6.076], [6.484, 5.412, 15.526], [8.313, 3.641, 8.044], [4.701, 5.231, 11.714], [6.774, 7.535, 12.263], [0.012, 2.103, 8.07], [0.33, 7.198, 10.352], [4.516, 6.73, 7.516], [3.172, 1.799, 6.196], [5.078, 5.465, 5.45], [3.427, 1.845, 7.807], [0.134, 5.189, 12.102], [9.925, 3.758, 10.022], [3.462, 0.288, 5.64], [4.916, 3.97, 7.762], [2.791, 0.997, 11.26], [7.054, 1.363, 11.784], [9.313, 2.744, 8.938], [0.822, 6.61, 11.79], [0.502, 9.185, 8.378], [0.926, 2.432, 19.257], [4.768, 3.939, 21.692], [2.292, 2.183, 23.45], [5.101, 5.688, 23.504], [10.351, 2.181, 23.505], [2.292, 5.686, 23.451], [4.989, 0.305, 18.57], [8.558, 1.889, 16.161], [3.658, 9.185, 21.977], [7.541, 9.187, 23.449], [6.246, 7.434, 23.079], [0.994, 3.93, 23.08], [4.768, 0.436, 21.693], [2.241, 7.436, 21.492], [0.994, 7.432, 23.079], [1.3, 9.662, 18.967], [1.579, 10.14, 16.109], [0.997, 0.431, 23.08], [8.909, 9.184, 21.977], [9.066, 4.023, 15.224], [9.828, 0.61, 17.539], [10.021, 0.433, 21.692], [5.002, 2.097, 17.224], [7.491, 7.432, 21.492], [1.476, 7.619, 17.366], [2.292, 9.184, 23.45], [8.715, 5.663, 19.929], [7.542, 5.687, 23.452], [6.753, 2.836, 16.314], [6.237, 8.242, 18.411], [7.73, 4.005, 19.159], [3.472, 2.231, 19.967], [6.26, 2.545, 18.974], [2.397, 7.449, 19.157], [2.238, 3.83, 19.431], [3.657, 5.688, 21.978], [6.244, 0.434, 23.08], [5.1, 9.184, 23.504], [7.539, 2.184, 23.449], [2.49, 6.414, 15.677], [5.819, 9.401, 16.841], [10.352, 5.682, 23.502], [2.241, 3.935, 21.494], [4.265, 8.552, 15.919], [8.908, 2.182, 21.978], [8.908, 5.682, 21.977], [5.098, 2.188, 23.505], [8.285, 9.358, 19.841], [8.271, 1.343, 14.288], [0.638, 5.508, 16.422], [10.018, 3.93, 21.693], [8.616, 1.982, 19.9], [3.658, 2.187, 21.977], [7.491, 0.434, 21.493], [1.099, 5.63, 19.097], [6.243, 3.936, 23.081], [10.723, 9.3, 17.385], [7.488, 3.936, 21.494], [6.275, 5.476, 18.882], [2.241, 0.437, 21.492], [10.019, 7.433, 21.69], [3.334, 9.982, 14.892], [8.999, 3.143, 17.826], [2.847, 1.498, 17.525], [6.961, 0.593, 19.385], [9.583, 7.771, 18.178], [4.77, 7.436, 21.691], [10.351, 9.182, 23.504], [2.945, 0.402, 19.284], [3.581, 5.754, 19.855], [7.817, 7.495, 19.269], [7.278, 0.555, 17.416], [10.785, 2.399, 16.002], [7.611, 8.364, 13.357], [4.899, 0.526, 15.879], [8.565, 5.599, 17.534], [2.618, 1.511, 14.741], [10.353, 6.165, 17.872], [1.674, 1.392, 16.198], [3.651, 6.537, 17.493], [4.638, 5.422, 18.412], [1.935, 4.356, 14.769], [3.155, 3.136, 14.315], [4.452, 3.34, 15.481], [3.885, 3.883, 18.038], [6.052, 3.808, 14.974], [7.142, 5.932, 12.249], [0.337, 4.065, 15.455], [1.84, 8.064, 14.676], [3.556, 8.986, 19.829], [8.174, 5.434, 15.818], [9.909, 1.922, 18.701], [3.573, 9.695, 12.956]]}, "run_times": ["melt and quench of 2 cells with the learned potential PET-MAD, 64 runs (165 atoms): 2,256 to 6,742 s each on 4 vCPUs (AMD EPYC, Intel Xeon).", "r²SCAN relaxation, 128 runs (165 atoms): 96 to 715 s each on 16 vCPUs (AMD EPYC, Intel Xeon).", "HSE06 single point, 4 runs (165 atoms): 383 to 537 s each on 16 vCPUs (AMD EPYC)."]}